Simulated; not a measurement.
{"series": "F crossing amorphous mononitrides", "what_changes": "the metal", "about": "These values are gathered from the members' own records, and the series may have further members that aren't given here. A pair of members is compared in the methods that have both. The methods disagree on it if two put it in opposite orders, each by more than any stated margin, and it's otherwise too close to tell if one is within that margin. Signs are counted likewise. A percentage is null where the mean size is within the margin. Agreement between methods doesn't show that they're right.", "quantities": [{"quantity": "the solution energy at a cell's lowest site, from the element's gas (or diamond, or α-boron), in eV", "methods_and_checks": ["Plane-wave PAW DFT in VASP 6.6.1, as means over periodic cells of 100 to 120 atoms that learned potentials quenched. The learned potential PET-MAD-S 1.6 mapped the guest's sites and hops. r²SCAN chose among them, and relaxed the lowest site and the highest saddle. PBEsol and RPBE are single points on those structures, scaled to their own volumes of the host, and may themselves prefer others. No value includes vibrations, and the search can miss a lower site or chain. Between the cells of one glass, the activation energy of diffusion has a standard deviation of about 15%. The solution energy's is 0.06 eV for H in alloys and 0.2 eV in nitrides and carbides (of a typical 0.4 eV), 0.2 to 0.3 eV for N, O and F (about 10%), 0.3 to 0.4 eV for B, C and Cl (35 to 50%), and 0.2, 0.45 and 0.7 eV for He, S and Ar (about 20%). Br's is 0.7 eV, as large as its typical value. A smaller difference between two hosts may be chance. This sort of case hasn't been checked against measurements. For H in metallic glasses, the same calculation mostly gave barriers that were too high, by 30 to 80%, and too low a D."], "members": [{"member": "amorphous TiN", "note": "Its record lists doubts.", "PBEsol": -4.64, "RPBE": -4.31}, {"member": "amorphous MoN", "note": "Its record lists doubts.", "PBEsol": -3.1, "RPBE": -2.65}, {"member": "amorphous TaN", "note": "The mean activation energies are over only 2 of the 3 cells. Its record lists doubts.", "PBEsol": -3.8, "RPBE": -3.45}, {"member": "amorphous WN", "note": "Its record lists doubts.", "PBEsol": -2.55, "RPBE": -2.11}], "agreement": {"margin": 0.05, "all methods": {"on_each_member's_sign": {"agree": 4, "disagree": 0}, "on_each_pair's_order": {"agree": 6, "disagree": 0}}}}, {"quantity": "the activation energy of permeation: the highest saddle on the lowest endless chain, from the element's gas (or diamond, or α-boron), in eV"}, {"quantity": "the activation energy of diffusion: the highest saddle on the lowest endless chain, over the lowest site, in eV", "methods_and_checks": ["Plane-wave PAW DFT in VASP 6.6.1, as means over periodic cells of 100 to 120 atoms that learned potentials quenched. The learned potential PET-MAD-S 1.6 mapped the guest's sites and hops. r²SCAN chose among them, and relaxed the lowest site and the highest saddle. PBEsol and RPBE are single points on those structures, scaled to their own volumes of the host, and may themselves prefer others. No value includes vibrations, and the search can miss a lower site or chain. Between the cells of one glass, the activation energy of diffusion has a standard deviation of about 15%. The solution energy's is 0.06 eV for H in alloys and 0.2 eV in nitrides and carbides (of a typical 0.4 eV), 0.2 to 0.3 eV for N, O and F (about 10%), 0.3 to 0.4 eV for B, C and Cl (35 to 50%), and 0.2, 0.45 and 0.7 eV for He, S and Ar (about 20%). Br's is 0.7 eV, as large as its typical value. A smaller difference between two hosts may be chance. This sort of case hasn't been checked against measurements. For H in metallic glasses, the same calculation mostly gave barriers that were too high, by 30 to 80%, and too low a D."], "members": [{"member": "amorphous TiN", "note": "Its record lists doubts.", "PBEsol": 3.34, "RPBE": 3.29}, {"member": "amorphous MoN", "note": "Its record lists doubts.", "PBEsol": 2.68, "RPBE": 2.6}, {"member": "amorphous TaN", "note": "The mean activation energies are over only 2 of the 3 cells. Its record lists doubts.", "PBEsol": 2.89, "RPBE": 2.92}, {"member": "amorphous WN", "note": "Its record lists doubts.", "PBEsol": 2.74, "RPBE": 2.57}], "agreement": {"margin": 0.05, "all methods": {"on_each_member's_sign": {"agree": 4, "disagree": 0}, "on_each_pair's_order": {"agree": 5, "disagree": 0, "too_close_to_tell": 1}}}}]}